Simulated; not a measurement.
{"formula": "SrCa2F6", "space_group": "I4/mmm", "property": "relaxed structure and formation energy", "method": {"name": "r²SCAN", "program": "dft", "known_error": "On oxides and halides in our tests, it missed measured formation enthalpies by 0.07 eV per atom and volumes by 1% on average. Its competing phases and elements may have used any of our builds. Put on one zero, their energies agreed within 0.13 meV per atom in nine of ten, but about one magnetic run in fifty ended in another state."}, "notes": ["A learned potential took the relaxation's first steps, and DFT finished it. No distortion of lower symmetry was looked for, except any that an order of spins or orbitals brings, so the crystal may be unstable against one.", "The hull is built from a list of measured and predicted phases of these elements, in the same method. Most of those were relaxed by a learned potential and then loosely by DFT, which in a few left the potential's cell as it was.", "A label such as F1 counts that element's sites, in the structure's order.", "The formation energy is relative to fcc Sr (ferromagnetic in r²SCAN, unlike the real metal; the moments lower that metal by about 8 meV per Sr atom), fcc Ca and F₂ molecules.", "Our list of phases has no other structure of this formula, so none was compared.", "The gap of a halide in r²SCAN is typically 25 to 35% too narrow, by our tests."], "structure": {"cell": {"a": 3.923, "c": 16.751}, "sites": [["Sr", "2a", 0, 0, 0], ["Ca", "4e", 0, 0, 0.3302], ["F", "4d", 0, 0.5, 0.25], ["F", "8g", 0, 0.5, 0.0892]], "relaxed_in": "r²SCAN", "before_relaxation": {"source": "a calculated one from the Alexandria database", "space_group": "I4/mmm", "cell": {"a": 3.971, "c": 16.973}, "sites": [["Sr", "2a", 0, 0, 0], ["Ca", "4e", 0, 0, 0.33], ["F", "4d", 0, 0.5, 0.25], ["F", "8g", 0, 0.5, 0.0889]]}}, "values": {"formation_energy_eV_per_atom": -4.229, "energy_above_hull_meV_per_atom": 14, "cohesive_energy_eV_per_atom": 5.48, "band_gap_eV": 7.72, "gap_is_direct": false, "least_direct_gap_eV": 7.88, "density_g_per_cm3": 3.63, "volume_Å3_per_atom": 14.32, "magnetic_order": "none", "dimensions_of_bonding": 3, "is_polar": false, "nearest_neighbours_Å": {"Ca–F": 2.38, "Sr–F": 2.47}, "neighbours": {"Sr": "8 F at 2.47 Å [SrF₈ cube]", "Ca": "8 F at 2.38 Å [CaF₈ cube]", "F1": "4 Ca at 2.38 Å", "F2": "2 Ca at 2.38 Å and 2 Sr at 2.47 Å"}, "shortest_distances_of_other_pairs_Å": {"Ca–Ca": 3.86, "Sr–Sr": 3.92, "Sr–Ca": 3.97}, "lowest_mixture_of_other_formulas": [{"formula": "CaF2", "space_group": "Fm-3m", "share_of_atoms": 0.667, "formation_energy_eV_per_atom": -4.245, "structure_is_from": "the Materials Project"}, {"formula": "SrF2", "space_group": "Fm-3m", "share_of_atoms": 0.333, "formation_energy_eV_per_atom": -4.24, "structure_is_from": "the Materials Project"}], "energy_above_that_mixture_meV_per_atom": 14}, "notes_on_the_results": {"notes": ["Through its 8 F, Sr shares edges with 4 Sr and 8 Ca. Through its 8 F, Ca shares edges with 4 Sr and 8 Ca.", "The relaxed crystal is itself among the listed phases, one from Alexandria.", "No moments survive from a start with parallel spins.", "The band gap is indirect, from the zone-boundary point k = (0.5, 0.5, 0) to Γ. The least direct gap lies at Γ. Here k is in the reciprocal axes of the conventional cell."]}, "run_times": {"relaxation_and_ground_state": ["The learned potential PET-MAD, first guess at the structure, which DFT may not use (9 atoms): 10 s on 4 vCPUs (AMD EPYC).", "r²SCAN single point, 2 runs (9 atoms): 6 s (64 k-points, spin-polarised) and 6 s (400 k-points) on 4 vCPUs (AMD EPYC).", "r²SCAN relaxation (9 atoms, 64 k-points, 5 steps): 6 s on 4 vCPUs (AMD EPYC).", "r²SCAN single point with band energies, 2 runs (9 atoms, 64 k-points): 4 s (bands at 8 k-points) and 8 s (bands at 60 k-points) on 4 vCPUs (AMD EPYC).", "Together these used 2.7 vCPU-minutes."]}}